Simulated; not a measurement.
{"formula": "Y3Au4Si4", "space_group": "Immm", "property": "Mössbauer parameters", "of": {"nucleus": "197Au"}, "method": {"name": "r²SCAN", "program": "dft", "known_error": "Those of linear gold(I) were 11 to 38% too small, and those of square-planar gold(III) up to 1.9 mm/s off, most of all where the measured one is near zero."}, "notes": ["Spin–orbit coupling is left out, which can move the gradients at and beside Au. In our tests it moved some heavy elements' by next to nothing, and Bi's in Bi₂Se₃ by over half.", "The line was fitted to shifts from −1.47 to +2.45 mm/s, so one outside that range may be further off."], "caution": "The crystal's structure or ground state is in some doubt; see the notes after the results.", "structure": {"cell": {"a": 4.276, "b": 6.922, "c": 14.143}, "sites": [["Y", "2a", 0, 0, 0], ["Y", "4j", 0.5, 0, 0.3736], ["Au", "8l", 0, 0.2995, 0.3349], ["Si", "4h", 0, 0.1755, 0.5], ["Si", "4i", 0, 0, 0.2165]], "relaxed_in": "r²SCAN", "starting_structure": "a guess, made by putting other elements into another crystal's structure, and relaxing or resizing it with learned potentials"}, "values": {"sites": {"Au": {"isomer_shift_mm_per_s": null, "quadrupole_splitting_mm_per_s": -1.22, "Vzz_1e21_V_per_m2": -10.9, "asymmetry": 0.57, "Vzz_axis": "at 37° to its shortest bond (to Si)"}}}, "ground_state": {"method": "r²SCAN", "program": "dft", "energy_above_hull_meV_per_atom": 41, "magnetic_order": "none"}, "notes_on_the_results": {"notes": ["The parameters are for atoms at rest. Velocities are for the γ ray of 77.3 keV. The splitting has the sign of eQVzz, for the ground level's tabulated quadrupole moment Q of +547 mb (Stone, IAEA, INDC(NDS)-0833, 2021).", "At Au the isomer shift comes out as +2.64 mm/s.", "By Löwdin's projections in the DFT code, Au's d orbitals hold 9.57 electrons, and dxy + dx²−y² − (dxz + dyz)/2 − dz² is +0.03, with z along the axis of Vzz. These counts move charge from anions to cations, so they compare only between sites with like neighbours, and to about 0.03 electron. A positive imbalance makes Vzz more positive, but uneven p orbitals, which aren't counted, often outweigh it.", "The isomer shift is against a source in Pt, from the density at the nucleus by a straight line that is fitted to the measured shifts of 12 sites. It misses those by nearly a fifth of their range, so the shift isn't given as a value.", "The remaining notes are on the crystal's structure and ground state.", "The crystal lies 41 meV per atom above another structure of this formula, one from OQMD in space group Immm too but with its atoms arranged differently."]}, "run_times": {"this_property": ["r²SCAN single point with electric field gradients (11 atoms, 1,024 k-points): 2.5 min on 4 vCPUs (Intel Xeon).", "r²SCAN single point with electric field gradients on a coarser k-mesh as a check (11 atoms, 432 k-points): 56 s on 4 vCPUs (Intel Xeon).", "r²SCAN single point (11 atoms, 432 k-points): 23 s on 4 vCPUs (AMD EPYC).", "Together these used 15 vCPU-minutes."]}}